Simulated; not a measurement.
{"formula": "NaLiZnP2O7", "space_group": "C222_1", "property": "Bader charges", "method": {"name": "r²SCAN, with Bader's analysis of the density", "program": "our DFT code", "known_error": "In our tests on over 100 crystals, our DFT code's and VASP's mean charges of an element differed by 0.01 e in the median, and by about 0.3 e at most, in perchlorates, where our DFT code's match a calculation with all the electrons."}, "notes": ["Sites are numbered by element in the order of the structure's list, and are given only where an element's atoms differ by 0.05 e or more.", "A Bader charge is not an oxidation state: in a salt it's usually smaller, and in an alloy it also counts how the atoms share the space.", "Our own script averages the atoms' charges, and gives any maximum of the density on a bond between two like atoms of a non-metal or metalloid to those atoms.", "The remaining notes are on the crystal's structure and ground state.", "The gap in r²SCAN is typically 20 to 30% too narrow, by our tests."], "structure": {"cell": {"a": 7.617, "b": 12.421, "c": 6.238}, "sites": [["Na", "4a", 0.2553, 0, 0], ["Li", "4b", 0, 0.213, 0.25], ["Zn", "4b", 0, 0.7842, 0.25], ["P", "8c", 0.1942, 0.3837, 0.9954], ["O", "4a", 0.5942, 0, 0], ["O", "8c", 0.0403, 0.3042, 0.0031], ["O", "8c", 0.2015, 0.1235, 0.292], ["O", "8c", 0.1985, 0.1202, 0.7019]], "relaxed_in": "r²SCAN", "starting_structure": "a calculated one from the Materials Project"}, "values": {"mean_charges_e": {"Na": 0.91, "Li": 0.9, "Zn": 1.4, "P": 3.86, "O": -1.56}, "charges_of_unlike_sites_e": {"O1": -1.61, "O2": -1.54, "O3": -1.59, "O4": -1.53}, "mean_basin_volumes_Å3": {"Na": 9.5, "Li": 3.0, "Zn": 10.5, "P": 2.9, "O": 16.8}}, "ground_state": {"method": "r²SCAN", "program": "our DFT code", "energy_above_hull_meV_per_atom": 0, "magnetic_order": "none"}, "run_times": {"this_property": ["Our DFT code, r²SCAN single point with Bader charges (24 atoms, 120 k-points): 83 s on 4 vCPUs (Intel Xeon)."]}}